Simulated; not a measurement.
{"formula": "Sc5Zn", "space_group": "C2/m", "property": "a calculation that gave no result", "of": {"calculation": "the spins' linear response", "settings": {"transition": "Néel", "functional": "r2SCAN"}}, "method": {"name": "the spins' linear response, for the crystal as relaxed in r²SCAN", "program": "dft"}, "caution": "The crystal's structure or ground state is in some doubt; see the notes after the results.", "structure": {"cell": {"a": 11.271, "b": 3.385, "c": 7.834, "beta": 112.73}, "sites": [["Sc", "2a", 0, 0, 0], ["Sc", "4i", 0.3289, 0, 0.1982], ["Sc", "4i", 0.358, 0, 0.6369], ["Zn", "2c", 0, 0, 0.5]], "relaxed_in": "r²SCAN", "starting_structure": "a calculated one from the Alexandria database"}, "ground_state": {"method": "r²SCAN", "program": "dft", "energy_above_hull_meV_per_atom": 64, "magnetic_order": "antiferromagnetic", "kind_of_order_is_decided_in_this_method": false}, "notes_on_the_results": {"notes": ["The calculation in r²SCAN gave no ordering temperature. The response couldn't be completed, as happens where a moment dies on the finer mesh or the state is unstable, so there are no values.", "The remaining notes are on the crystal's structure and ground state.", "The magnetic order is undecided, since the lowest states are too close to rank with confidence. DFT often gives a metal weak moments that the real one lacks, so this one's may not be real."]}, "run_times": {"this_calculation": ["r²SCAN single point (12 atoms, 60 k-points, spin-polarised, light settings): 17 s on 4 vCPUs (AMD EPYC).", "r²SCAN single point with exchange couplings, stopped by an error (12 atoms, 405 k-points, spin-polarised): 4.2 min on 16 vCPUs (AMD EPYC).", "Together these used 68 vCPU-minutes."]}}